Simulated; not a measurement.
{"formula": "BaCeAgSe3", "space_group": "Cmcm", "property": "relaxed structure and formation energy", "method": {"name": "r²SCAN+rVV10", "program": "dft", "known_error": "On compounds with a large volume per atom in our tests, it missed measured formation enthalpies by 0.06 eV per atom and volumes by 1.7% on average. Its competing phases and elements may have used any of our builds. Put on one zero, their energies agreed within 0.13 meV per atom in nine of ten, but about one magnetic run in fifty ended in another state."}, "notes": ["A learned potential took the relaxation's first steps, and DFT finished it. No distortion of lower symmetry was looked for, except any that an order of spins or orbitals brings, so the crystal may be unstable against one.", "The hull is built from a list of measured and predicted phases of these elements, in the same method. Most of those were relaxed by a learned potential and then loosely by DFT, which in a few left the potential's cell as it was.", "In our tests the cohesive energies of 22 transition metals missed by 0.4 eV per atom on average, and a compound carries its elements' errors in proportion.", "A label such as Se1 counts that element's sites, in the structure's order.", "The formation energy is relative to fcc Ag, bcc Ba, fcc Ce and trigonal Se.", "Our list of phases has no other structure of this formula, so none was compared.", "r²SCAN leaves the 4f electron of trivalent Ce at the Fermi level, which can make an insulator a metal. A partly filled 4f shell has several states in r²SCAN, and a calculation can end in one that is up to 0.1 eV per atom above the lowest.", "Beside the open 4f shell of trivalent Ce, Eu or Yb, the gap in r²SCAN+rVV10 usually opens at the 4f levels, and was 4 to 8 times too narrow in our tests on five oxides.", "r²SCAN+rVV10 can choose the wrong magnetic order, or give one to a crystal that really has none.", "The moment on Ce is the spin alone, without the orbital moment, which opposes the spin and is usually larger."], "caution": "Some of these results are doubtful; see the notes after them.", "structure": {"cell": {"a": 4.354, "b": 14.14, "c": 10.981}, "sites": [["Ag", "4c", 0, 0.4711, 0.25], ["Ba", "4c", 0, 0.7498, 0.25], ["Ce", "4a", 0, 0, 0], ["Se", "4c", 0, 0.0806, 0.25], ["Se", "8f", 0, 0.3601, 0.058]], "relaxed_in": "r²SCAN+rVV10", "before_relaxation": {"source": "a calculated one from the Open Quantum Materials Database", "space_group": "Cmcm", "cell": {"a": 4.381, "b": 14.388, "c": 11.138}, "sites": [["Ag", "4c", 0, 0.4701, 0.25], ["Ba", "4c", 0, 0.7497, 0.25], ["Ce", "4a", 0, 0, 0], ["Se", "4c", 0, 0.0817, 0.25], ["Se", "8f", 0, 0.3595, 0.0594]]}}, "values": {"formation_energy_eV_per_atom": -1.82, "energy_above_hull_meV_per_atom": 0, "cohesive_energy_eV_per_atom": 4.8, "band_gap_eV": 0.75, "gap_is_direct": false, "least_direct_gap_eV": 0.8, "density_g_per_cm3": 6.11, "volume_Å3_per_atom": 28.17, "magnetic_order": "ferromagnetic", "kind_of_order_is_decided_in_this_method": false, "net_moment_μB_per_formula_unit": 1.0, "dimensions_of_bonding": 3, "is_polar": false, "nearest_neighbours_Å": {"Ag–Se": 2.63, "Ce–Se": 2.97, "Ba–Se": 3.23}, "neighbours": {"Ag": "4 Se (2 at 2.63 and 2 at 2.67 Å) and 4 Ce at 3.53 Å [AgSe₄ tetrahedron]", "Ba": "8 Se (2 at 3.23, 4 at 3.41 and 2 at 3.72 Å)", "Ce": "6 Se (2 at 2.97 and 4 at 3.01 Å) and 4 Ag at 3.53 Å [CeSe₆ octahedron, angles 87 to 93°]", "Se1": "2 Ag at 2.67 Å (109° apart), 2 Ce at 2.97 Å and 2 Ba at 3.23 Å", "Se2": "1 Ag at 2.63 Å, 2 Ce at 3.01 Å and 3 Ba (2 at 3.41 and 1 at 3.72 Å)"}, "shortest_distances_of_other_pairs_Å": {"Ag–Ba": 3.81}, "lowest_mixture_of_other_formulas": [{"formula": "Ba2CeAg2Se5", "space_group": "C2/m", "share_of_atoms": 0.556, "formation_energy_eV_per_atom": -1.601, "structure_is_by_analogy": true}, {"formula": "BaCe2Se4", "space_group": "Pnma", "share_of_atoms": 0.389, "formation_energy_eV_per_atom": -2.292, "structure_is_by_analogy": true}, {"formula": "Ag", "share_of_atoms": 0.056}], "energy_above_that_mixture_meV_per_atom": -40}, "notes_on_the_results": {"notes": ["Another state ties with parallel spins, which are shown by convention.", "The lowest orders that were compared lie within 1 meV per magnetic atom of each other, so in this method the crystal would order only below about 10 K, if at all, unless other pairs of spins couple more strongly.", "Through its 4 Se, Ag shares edges with 3 Ba and 4 Ce, and corners with 2 Ag (Ag–Se–Ag 109°) and 4 Ba. Through its 8 Se, Ba shares faces with 2 Ba, edges with 3 Ag, 4 Ba and 6 Ce, and corners with 4 Ag and 4 Ce. Through its 6 Se, Ce shares edges with 4 Ag, 6 Ba and 2 Ce, and corners with 4 Ba and 2 Ce (Ce–Se–Ce 135°).", "The relaxed crystal is itself among the listed phases, one built by analogy with a form of BaYAgSe₃.", "The magnetic order is undecided, since the lowest states are too close to rank with confidence.", "The gap depends on the order: in r²SCAN+rVV10 and on the same k-points, another state, with opposed spins and no net moment, has a gap that is 0.07 eV wider.", "The band gap is indirect, from the zone-boundary point k = (0.5, 0.5, 0) to the zone-boundary point k = (0, 1, 0). Both edges of the gap belong to the majority spin. The least direct gap within one spin lies at the zone-boundary point k = (0, 1, 0). Here k is in the reciprocal axes of the conventional cell."]}, "run_times": {"relaxation_and_ground_state": ["The learned potential PET-MAD, first guess at the structure, which DFT may not use (12 atoms): 9 s on 4 vCPUs (AMD EPYC).", "r²SCAN+rVV10 single point (12 atoms, 48 k-points, spin-polarised): 2.9 min on 4 vCPUs (Intel Xeon).", "r²SCAN+rVV10 single point, 11 runs (spin-polarised): from 33 s (12 atoms, 81 k-points, light settings) to 2.1 min (12 atoms, 144 k-points) on 16 vCPUs, summing to 14 min.", "r²SCAN+rVV10 relaxation (12 atoms, 81 k-points, spin-polarised, 6 steps): 83 s on 16 vCPUs (AMD EPYC).", "r²SCAN+rVV10 single point (12 atoms, 81 k-points, light settings): 18 s on 4 vCPUs (Intel Xeon).", "r²SCAN+rVV10 single point, 4 runs (24 atoms, spin-polarised): from 40 s to 2.0 min (both of those: 40 k-points, light settings) on 16 vCPUs (Intel Xeon), summing to 5.5 min.", "r²SCAN+rVV10 single point with band energies, 2 runs (12 atoms, 144 k-points, spin-polarised): 1.9 min (bands at 17 k-points) and 2.3 min (bands at 83 k-points) on 16 vCPUs (Intel Xeon).", "Together these used 6.8 vCPU-hours."]}}